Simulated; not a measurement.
{"step": "MoO2(CH3)Cl* → MoO2Cl* + CH3*", "face": "Mo(321)", "about": "Part of a network of reactions for the thermal atomic layer deposition of Mo on itself. The slab was cut from the crystal at rev-vdW-DF2's lattice (a = 3.149 Å), and is 8.2 Å thick, with its lowest 45% of atoms held. It has narrow (110) terraces, between close-packed steps. In rev-vdW-DF2's tests of this slab with Cl, CO and an adatom, a finer k-mesh than the energies' moved an energy of adsorption by up to 0.02 eV (0.9%), a wider cell (where the site was the same) by 0.010 eV (0.5%), and more held layers by 0.007 eV (0.4%), where the percentages are of those energies' mean size.", "method": "Plane-wave PAW DFT in our DFT code. rev-vdW-DF2 made the structures and vibrations, from starts that learned potentials proposed, and r²SCAN+rVV10, optB88-vdW and RPBE are single points on those structures. optB88-vdW is close kin to rev-vdW-DF2, so their agreement shows little, and RPBE has no dispersion, so it binds large fragments too weakly. A star marks what is adsorbed. Each fragment is alone in its cell on a clean face, where a film that grows is crowded and rough. Energies are electronic, with no zero-point energy unless they say so. The slab is Mo66, with its lowest 30 atoms held, in a cell of 1.11 nm² by 25 Å, with a dipole correction. Its k-mesh is 2×2 shifted for structures and 3×3 for energies, which are extrapolated from a Gaussian smearing of 0.2 eV. Each energy had a search for lower electronic states. rev-vdW-DF2's also tested for a magnet, and the other methods have spin only where it found one. Wavenumbers are with the slab held still, so by the reduced mass the stretch of a bond to one of its atoms is too low, by up to about half where that atom is much the lighter. Reactants and products are each at their lowest found, and apart, from runs that aren't among those timed here. Atoms count as bonded within 1.22 times the sum of their covalent radii plus 0.1 Å, and hollows of different stacking aren't told apart.", "search": "The learned potential PET-MAD began 18 scans and 40 guesses with the bonds half made, and refined the lowest, which it also tried at 24 other places. Another learned potential climbed from 32 copies of the lowest tops. DFT tried 1 of the lowest paths, and a lower one may exist. Moves between sites and conformers are taken to be faster than the step. One calculator jumped between all these structures, which is the likely cause of any warning on its trajectory's energy.", "known_errors": ["Against 15 barriers of small molecules on Ru, Rh, Ir and NiAl, derived from measurements (three are those of functionals that match molecular beams, one of them RPBE), the mean absolute error was 0.41 eV (46% of the mean size) in rev-vdW-DF2, 0.50 (55%) in r²SCAN+rVV10, 0.35 (39%) in optB88-vdW and 0.16 (18%) in RPBE. On average rev-vdW-DF2 put the 7 from the gas 0.56 eV (77%) too low, the 5 splittings on the surface 0.29 eV (31%) too low and the 3 recombinations 0.28 eV (22%) too high. In rev-vdW-DF2, 29 differences between them of over 0.2 eV (0.87 on average) were 58% off, and 86% had the right sign. So rev-vdW-DF2 missed our pass mark (0.2 eV and 25%, with differences under 50% off and 85% right in sign). RPBE met it. Trends between faces are barely tested. No measured case had a halogen, a precursor or a large ligand, or was on Mo or a silicide.", "In all 26 whole reactions that were checked against tabulated enthalpies (of metal halides, carbonyls and RuO₄), all four methods put the way from the gaseous precursor to the film too far uphill, by a mean 1.6 to 1.9 eV a molecule (47% to 57% of the mean size). Their spread doesn't show this error, and how it's shared among the steps is unknown.", "A random 162 steps were searched again on PET-MAD alone, about three times as hard and from another seed. In rev-vdW-DF2 its top was over 0.1 eV lower (about 14% of a typical barrier) in 24, and that much higher in 11. Only 10 of the lower ones were converged saddles that lead to the products, and those were at most 0.5 eV lower.", "As a test of the program alone, VASP made r²SCAN+rVV10 single points on the same structures for 1099 steps of smaller fragments without spin. Its barriers differed from our DFT code's by a mean 0.004 eV (0.6% of their mean size), and by at most 0.03."], "outcome": "The top is a saddle that was converged on DFT's forces, with a negative curvature along its mode. DFT relaxations from its two sides gave the structures before and after it. Those could stop at 0.05 eV/Å, so either may be a shelf and no true minimum.", "top_above_the_reactants_eV": {"rev-vdW-DF2": 0.24, "r²SCAN+rVV10": 0.27, "optB88-vdW": 0.26, "RPBE": 0.26, "range": "0.03 eV, 12% of their mean size (0.03 eV without RPBE)"}, "reaction_energy_eV": {"rev-vdW-DF2": -0.64, "r²SCAN+rVV10": -0.61, "optB88-vdW": -0.68, "RPBE": -0.79, "range": "0.18 eV, 26% of their mean size (0.07 eV without RPBE)", "signs": "agree"}, "rates": {"about": "By transition-state theory, at kT/h over the highest in free energy of the top and the two sides, with no tunnelling, diffusion or count of equivalent paths. Where two fragments meet, a constant is per site, and is to be multiplied by both coverages. The adsorbate's atoms vibrate harmonically on a rigid slab, with imaginary modes and those under 50 cm⁻¹ raised to that, which understates the entropy of what is loosely bound.", "°C": [200, 300, 400], "forward": {"rev-vdW-DF2_zero_point_change_to_the_top_eV": -0.04, "rev-vdW-DF2_prefactor_over_the_top_at_300_°C_per_s": "3.1e+12", "log10_rate_constant_per_s": {"rev-vdW-DF2": [10.4, 10.8, 11.0], "r²SCAN+rVV10": [10.1, 10.5, 10.8], "optB88-vdW": [10.2, 10.6, 10.9], "RPBE": [10.1, 10.6, 10.9], "range": [0.3, 0.3, 0.2], "range_without_RPBE": [0.3, 0.3, 0.2]}}, "backward": {"rev-vdW-DF2_zero_point_change_to_the_top_eV": -0.04, "rev-vdW-DF2_prefactor_over_the_top_at_300_°C_per_s": "2.1e+12", "log10_rate_constant_per_s": {"rev-vdW-DF2": [3.3, 4.9, 6.0], "r²SCAN+rVV10": [3.4, 4.9, 6.0], "optB88-vdW": [2.7, 4.4, 5.6], "RPBE": [1.5, 3.4, 4.7], "range": [1.9, 1.5, 1.3], "range_without_RPBE": [0.7, 0.5, 0.4]}}}, "in_rev-vdW-DF2": {"apart": {"MoO2(CH3)Cl*": "Mo to 6 Mo; C to 1 Mo; H to 1 Mo; Cl to 2 Mo; O to 3 Mo; O to 2 Mo", "MoO2Cl*": "Mo to 6 Mo; Cl to 1 Mo; O to 3 Mo; O to 2 Mo", "CH3*": "C to 2 Mo"}, "along_the_path": {"before": {"eV_against_the_top_on_the_structures_mesh": -0.16, "parting_Mo1–C2_Å": 2.43, "bonded": "Mo to 6 Mo; C to 1 Mo; Cl to 1 Mo; O to 3 Mo; O to 2 Mo"}, "top": {"eV_against_the_top_on_the_structures_mesh": 0.0, "parting_Mo1–C2_Å": 2.97, "bonded": "Mo to 6 Mo; C to 3 Mo; H to 1 Mo; Cl to 1 Mo; O to 3 Mo; O to 2 Mo"}, "after": {"eV_against_the_top_on_the_structures_mesh": -0.12, "parting_Mo1–C2_Å": 3.48, "bonded": "Mo to 6 Mo; C to 3 Mo; Cl to 1 Mo; O to 3 Mo; O to 2 Mo"}}, "at_the_top": {"bonds_to_the_slab_Å": {"Mo1–Mo(s)": [2.56, 2.65, 2.7, 2.89, 3.13, 3.17], "C2–Mo(s)": [2.34, 2.42, 2.69], "H4–Mo(s)": [2.12], "Cl6–Mo(s)": [2.54], "O7–Mo(s)": [2.07, 2.18, 2.24], "O8–Mo(s)": [1.96, 2.13]}, "own_bonds_Å": {"C2–H3": 1.13, "C2–H4": 1.14, "C2–H5": 1.12, "Mo1–Cl6": 2.43, "Mo1–O7": 2.1, "Mo1–O8": 2.1}, "bader_charge_e": -2.37, "bader_charges_e": {"Mo1": 0.9, "C2": -0.47, "H3": -0.04, "H4": -0.01, "H5": 0.01, "Cl6": -0.59, "O7": -1.11, "O8": -1.05}, "work_function_eV": {"clean": 4.45, "with_it": 4.45}, "d_band_centre_of_the_bonded_atoms_when_clean_eV": -0.19, "largest_move_of_a_slab_atom_Å": 0.18, "wavenumbers_cm-1": "160i 78 118 142 170 180 203 255 264 287 336 360 366 386 479 485 521 628 1205 1294 1377 2561 2660 2738", "structure_Å": "Mo1 0.00 0.00 0.84; C2 2.94 0.09 1.24; H3 3.68 0.72 1.82; H4 3.33 -0.98 1.31; H5 2.11 0.03 1.98; Cl6 -0.59 2.14 1.82; O7 0.72 -1.97 0.72; O8 -1.80 -0.82 1.55; Mo(s) 1.01 -1.46 -1.44; Mo(s) -1.05 0.42 -1.46; Mo(s) -0.06 2.80 -0.57; Mo(s) 1.99 1.01 -0.69; Mo(s) -1.22 -2.22 0.05; Mo(s) -3.08 -0.30 0.16; Mo(s) 3.94 -0.91 -0.73; Mo(s) 4.89 1.49 0.01; Mo(s) 0.97 -4.02 0.03"}}, "run_times": ["a search for a fragment's poses with the learned potential PET-MAD (74 atoms): 532 s on 16 vCPUs (AMD EPYC).", "a search for a step's saddles with the learned potential PET-MAD (74 atoms): 1,342 s on 16 vCPUs (Intel Xeon).", "rev-vdW-DF2 search for a saddle and its ends in our DFT code, with the learned potential PET-MAD choosing the steps (74 atoms): 384 s on 16 vCPUs (AMD EPYC).", "rev-vdW-DF2 relaxation of a slab in our DFT code (66 atoms): 29 s on 16 vCPUs (AMD EPYC).", "rev-vdW-DF2 single point on a slab in our DFT code, with a search for lower electronic states, 3 runs (66 to 74 atoms): 16 to 385 s each on 16 vCPUs (AMD EPYC).", "r²SCAN+rVV10 single point on a slab in our DFT code, with a search for lower electronic states, 2 runs (66 to 74 atoms): 117 to 236 s each on 16 vCPUs (AMD EPYC, Intel Xeon).", "optB88-vdW single point on a slab in our DFT code, with a search for lower electronic states, 2 runs (66 to 74 atoms): 36 to 82 s each on 16 vCPUs (AMD EPYC, Intel Xeon).", "RPBE single point on a slab in our DFT code, with a search for lower electronic states, 2 runs (66 to 74 atoms): 34 to 91 s each on 16 vCPUs (AMD EPYC, Intel Xeon).", "searches for saddles and their ends with a learned potential, and not DFT (74 atoms): 26 s on one shared H100.", "rev-vdW-DF2 force constants of an adsorbate by finite differences in our DFT code, 2 runs (74 atoms): 440 to 1,036 s each on 16 vCPUs (AMD EPYC, Intel Xeon)."]}